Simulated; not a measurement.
{"formula": "Cs2CdO2", "space_group": "C2/m", "property": "refractive index and optical absorption", "method": {"name": "r²SCAN+rVV10 by independent particles, moved to HSE06's gap, without excitons, local fields, phonons or spin–orbit coupling", "program": "dft", "known_error": "In our tests on 54 crystals with direct gaps over 1.2 eV, it missed the refractive index measured below the gap by 3% on average, while Abbe numbers were about a quarter too high, and absorption near the edge was often only half the measured."}, "notes": ["The onsets share the error of HSE06's gap. In our tests on 31 oxides and halides of Zn, Cd, Ga, In, Ge, Sn or Sb, HSE06's gap was nearly always narrower than the measured one, by 0.55 eV on average.", "The remaining notes are on the crystal's structure and ground state.", "The gap of an oxide of Zn, Cd, In or tetravalent Sn in r²SCAN+rVV10 is often half the real one."], "structure": {"cell": {"a": 12.721, "b": 6.159, "c": 7.754, "beta": 120.31}, "sites": [["Cs", "4i", 0.0178, 0, 0.2565], ["Cs", "4i", 0.328, 0, 0.8966], ["Cd", "4i", 0.3582, 0, 0.3882], ["O", "4i", 0.1941, 0, 0.1364], ["O", "4i", 0.4881, 0, 0.6866]], "relaxed_in": "r²SCAN+rVV10", "starting_structure": "a calculated one from the Open Quantum Materials Database"}, "values": {"refractive_index_at_long_wavelengths": 1.87, "electronic_permittivity": 3.5, "refractive_index_at_589_nm": 1.94, "refractive_index_at_589_nm_by_polarisation": {"along b": 1.81, "at 29° from a": 1.91, "at 59° from c": 2.08}, "birefringence_at_long_wavelengths": 0.224, "birefringence_at_589_nm": 0.274, "abbe_number": 16, "onset_of_direct_absorption_at_1_per_μm_eV": 3.11, "onset_above_band_gap_eV": 0.37, "onset_of_direct_absorption_at_10_per_μm_eV": 4.09, "direct_absorption_at_589_nm_per_μm": 0, "efficiency_of_an_ideal_solar_cell_0.5_μm_thick_by_direct_absorption_percent": 4.0}, "ground_state": {"method": "r²SCAN+rVV10", "program": "dft", "energy_above_hull_meV_per_atom": 37, "magnetic_order": "none"}, "notes_on_the_results": {"notes": ["Every transition is moved up by 0.90 eV, which makes the least direct gap 2.84 eV, as in HSE06. The band gap in HSE06 is 2.73 eV, and without phonons nothing is absorbed between the two.", "The transition across r²SCAN+rVV10's least direct gap, at Γ, is weak: its Kane energy 2|p|²/m is 0.30 eV, as a mean over polarisations. That is summed over the 2 transitions within about 0.03 eV of the lowest. The first transition at that point whose mean Kane energy is 1 eV or more lies 1.21 eV higher.", "Some polarisation reaches 1 per μm at 2.86 eV, and at 3.85 eV all of them do, a spread of 0.99 eV. The first polarisation lies at 24° from c and the last along b, 90° apart.", "Up to 10 eV, the mean ε₂, smoothed by 0.1 eV, has peaks of 3.1 at 5.3 eV, 2.5 at 6.6 eV and 2.6 at 7.5 eV.", "Sunlight (AM1.5G) offers 3.7 mA/cm² above the band gap of 2.73 eV, of which a film 500 nm thick on a mirror, with no reflection at its front, absorbs 1.8 by direct transitions. With only the radiative loss of a perfect absorber with that gap, a film's efficiency would be 4.0%.", "The remaining notes are on the crystal's structure and ground state.", "The crystal lies 37 meV per atom above another structure of this formula, one built by analogy with a form of Rb₂CdO₂, in space group Pbcn."]}, "run_times": {"this_property": ["HSE06 single point with band energies (10 atoms, 36 k-points, bands at 4 k-points): 14 s on 16 vCPUs (AMD EPYC).", "r²SCAN+rVV10 single point with independent-particle optics (10 atoms, 72 k-points, 36-point k-mesh for the optics, 98 bands, k·p interpolation between the k-points): 39 s on 4 vCPUs (Intel Xeon).", "r²SCAN+rVV10 single point with independent-particle optics (10 atoms, 72 k-points, 1 k-point for the optics, 19 empty bands): 31 s on 4 vCPUs (Intel Xeon).", "Together these used 8.4 vCPU-minutes."]}}